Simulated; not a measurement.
{"property": "formation energy and charge levels of a defect in a 2D semiconductor or insulator", "host": "monolayer MoSSe (Janus 2H)", "formula": "MoSSe", "defect": "Se on a site of Mo", "symbol": "Se_Mo", "series": ["Atoms on a site of Mo, in monolayer MoSSe, with what is put in changing", "Monolayers with Se on the site of a cation, with the host changing"], "method": "Plane-wave PAW DFT in our DFT code, on a free-standing monolayer that repeats only in its plane, with no symmetry and no vibrations. r²SCAN+rVV10 made 81 rough relaxations in a cell of 48 sites at one k-point, from different sites, remade bonds, random moves and net spins, and from the lowest neutral shapes among 120 relaxations in the learned potential PET-MAD and in another. r²SCAN+rVV10 relaxed the lowest few at each charge in the main cell of 108 sites at Γ, and HSE06, which has no dispersion here, relaxed the lowest few of those, and each charge's shape at the next. r²SCAN+rVV10 also tried HSE06's lowest. rev-vdW-DF2 relaxed only r²SCAN+rVV10's lowest, or failing that HSE06's. Each of these three functionals has its own lattice, which is held. Forces were brought under 0.025 eV/Å. The charges from −2 to +2 were tried. The screened hybrid is a single point on HSE06's structure. It is r²SCAN with a share of exact exchange that follows the sheet's calculated screening, from 6% at short range to 100% at long range. Spin–orbit coupling is only in the values that name it, which are single points with any moment along the normal. Each listed charge's lowest state in the main cell was tested by our DFT code's search for lower electronic states. A charged cell is corrected to a lone defect by our own form of the dielectric-slab correction (after Komsa and others, Phys. Rev. X 4, 031044), with r²SCAN+rVV10's static polarisabilities and the far atoms' potentials.", "lab_check_and_known_error": "This kind missed its lab check for levels, sites and ionisation energies, and passed it for the type of doping. The levels were measured by tunnelling in Mo and W dichalcogenides on substrates, while these sheets are free, and are themselves uncertain by 0.1 to 0.35 eV. With spin–orbit shifts added, HSE06's one-electron levels missed 21 measured depths by 0.30 eV on average (14% of the gap, against a mark of 10%), mostly by being shallower, and ordered 87% of clearly different pairs rightly. Its charge transition levels missed 12 by 0.29 eV (15%), the screened hybrid's by 0.27 (14%), and both ordered only 55% rightly. HSE06 had the measured type of doping in 24 of 26 cases, and the site, shape or spin in 10 of 14, some of them measured on thicker crystals, and two hosts' ionisation energies missed by 3% on average. Before doubtful measurements were set aside those were 25 of 29, 10 of 15 and, for three hosts, 6%. No formation energy was checked against a measurement. In r²SCAN+rVV10, and mostly in Mo and W dichalcogenides, a cell about twice as large moved formation energies and levels by 0.02 eV on average (under 1% of the mean energy or gap), though a shallow carrier's can move by 0.2. In that functional VASP repeated 49 formation energies to 0.02 eV on average (0.7% of their mean size), and 99 levels to under 0.01 eV (0.3% of the gap). In 59 cases from across this kind, a search with three times the starts found an HSE06 state that was over 0.1 eV lower (4% of a typical gap) at 10 of 195 charges, by up to 0.85 eV, though at none in a Mo or W dichalcogenide.", "definitions": "A defect counts as named while its guests stay near their sites and no other atom leaves its own by most of a bond. Other defects of the same atoms, such as swaps, weren't searched in full. Charge transition levels are thermodynamic, between the lowest shapes and spins found at each charge, and include the weakly screened energy of charging a sheet in vacuum. Of the band gaps, only the screened hybrid's and G₀W₀'s have that energy too, so a level just beyond another method's edge (a negative depth) can be inside a free sheet's gap. The screened hybrid's depths can be a few tenths of an eV too large, as its gap is mostly wider than G₀W₀'s and lacks spin–orbit coupling. A substrate or a dielectric would narrow the gap, and make donors and acceptors shallower. A carrier spreads over the cell if its mean weight on the outer half of the atoms is over 60% of that on all. A charge that is only such a carrier isn't counted, and a method that doesn't hold a charge has no value for its levels. A defect that is positive at mid-gap acts as a donor, and one that is negative as an acceptor, while a neutral one may still be a deep trap. There two charges are given where a level lies within 0.1 eV, and a neutral defect's spread carrier counts as given up. The screening length is 2π times the in-plane polarisability. One-electron levels are Kohn–Sham eigenvalues above that method's valence band, aligned by the far atoms with no charge correction. They're among the ten bands on either side of the last filled one, less those that spread over the cell. Without spin or spin–orbit coupling each holds two electrons. HSE06's solid reservoirs have r²SCAN+rVV10's cells, which are scaled to its own minimum unless they hold layers, chains or molecules. In a limit that is rich in one of the host's elements, the monolayer sets the other's, and no further compound is considered. A method in which the monolayer is unstable against its elements has no such limits. Heights count from the bent sheet, and nearest atoms are in Å from the defect's middle, with z along the normal. Moments are Hirshfeld's. A small v is a vacancy.", "notes": ["Se_Mo(0) has opposed moments in HSE06, which favours them, so it may be a broken-symmetry stand-in for the true spin state. Its largest moment is 0.4 μB there, and 0.0 in r²SCAN+rVV10.", "In HSE06 the level to the charge +2 lies well inside the valence band, and isn't listed."], "host_values": {"vacuum": "Energies count from the mean of the two faces' vacuum levels. In HSE06 that of the S face, at positive z, lies 0.78 eV above the Se face's.", "lattice_constants_Å": {"HSE06": [3.215], "r²SCAN+rVV10": [3.237], "rev-vdW-DF2": [3.236]}, "bonds_in_HSE06_Å": {"Mo–S": [2.4], "Mo–Se": [2.5]}, "band_gap_eV": {"HSE06": 2.1, "screened hybrid": 2.59, "r²SCAN+rVV10": 1.67, "rev-vdW-DF2": 1.61, "r²SCAN+rVV10 with spin–orbit coupling": 1.6, "G₀W₀ from r²SCAN, on HSE06's structure": 2.33}, "valence_band_from_the_vacuum_eV": {"HSE06": -6.07, "screened hybrid": -6.33, "r²SCAN+rVV10": -5.88, "rev-vdW-DF2": -5.86, "r²SCAN+rVV10 with spin–orbit coupling": -5.82}, "static_screening_length_in_r²SCAN+rVV10_Å": 46.3, "formation_energy_eV_per_formula_unit": {"HSE06": -2.58, "r²SCAN+rVV10": -2.38, "rev-vdW-DF2": -2.23}}, "formation_energy_when_neutral_eV": {"from solid Se (P3_121) and bcc Mo": {"HSE06": 6.39, "r²SCAN+rVV10": 5.9, "rev-vdW-DF2": 5.54}}, "charge_with_the_Fermi_level_at_mid_gap": {"HSE06": "0", "screened hybrid": "0", "r²SCAN+rVV10": "0", "rev-vdW-DF2": "0"}, "charges_stable_within_the_gap": {"HSE06": [1, 0, -1], "screened hybrid": [1, 0, -1]}, "charge_transition_levels": [{"transition": "(+1/0)", "from_the_vacuum_eV": {"HSE06": -5.75, "screened hybrid": -5.76, "r²SCAN+rVV10": -5.78, "rev-vdW-DF2": -5.85, "r²SCAN+rVV10 with spin–orbit coupling": -5.77}, "above_the_valence_band_eV": {"HSE06": 0.31, "screened hybrid": 0.57, "r²SCAN+rVV10": 0.1, "rev-vdW-DF2": 0.01, "r²SCAN+rVV10 with spin–orbit coupling": 0.05}, "below_the_conduction_band_eV": {"HSE06": 1.79, "screened hybrid": 2.02, "r²SCAN+rVV10": 1.56, "rev-vdW-DF2": 1.6, "r²SCAN+rVV10 with spin–orbit coupling": 1.55}}, {"transition": "(0/-1)", "from_the_vacuum_eV": {"HSE06": -4.69, "screened hybrid": -4.68, "r²SCAN+rVV10": -4.67, "rev-vdW-DF2": -4.67, "r²SCAN+rVV10 with spin–orbit coupling": -4.66}, "above_the_valence_band_eV": {"HSE06": 1.37, "screened hybrid": 1.65, "r²SCAN+rVV10": 1.21, "rev-vdW-DF2": 1.19, "r²SCAN+rVV10 with spin–orbit coupling": 1.15}, "below_the_conduction_band_eV": {"HSE06": 0.73, "screened hybrid": 0.94, "r²SCAN+rVV10": 0.46, "rev-vdW-DF2": 0.42, "r²SCAN+rVV10 with spin–orbit coupling": 0.45}}, {"transition": "(-1/-2)", "from_the_vacuum_eV": {"HSE06": -3.56, "screened hybrid": -3.58, "r²SCAN+rVV10": -3.6, "rev-vdW-DF2": -3.72, "r²SCAN+rVV10 with spin–orbit coupling": -3.59}, "above_the_valence_band_eV": {"HSE06": 2.51, "screened hybrid": 2.75, "r²SCAN+rVV10": 2.28, "rev-vdW-DF2": 2.14, "r²SCAN+rVV10 with spin–orbit coupling": 2.22}, "below_the_conduction_band_eV": {"HSE06": -0.41, "screened hybrid": -0.16, "r²SCAN+rVV10": -0.61, "rev-vdW-DF2": -0.53, "r²SCAN+rVV10 with spin–orbit coupling": -0.62}}], "agreement_of_the_methods": "HSE06, r²SCAN+rVV10 and rev-vdW-DF2 agree on the sign of the formation energy from the elements, and span 0.85 eV, or 13% of the largest. HSE06, screened hybrid, r²SCAN+rVV10 and rev-vdW-DF2 agree on its charge at mid-gap. From the vacuum, the 4 functionals' (+1/0) levels span 0.10 eV, or 5% of HSE06's gap. From the vacuum, the 4 functionals' (0/-1) levels span 0.02 eV, or 1% of HSE06's gap. From the vacuum, the 4 functionals' (-1/-2) levels span 0.16 eV, or 8% of HSE06's gap.", "states": [{"charge": 1, "method": "HSE06", "net_spin_μB": 1, "structure": "One Se lies 0.16 Å along the normal and 0.69 Å sideways from a site of Mo, with 2 S at 2.37 Å, 2 Se at 2.52 Å and 2 Mo at 2.73 Å. From it, that site's other neighbours are 1 S at 2.97 Å and 1 Se at 3.32 Å.", "largest_moments_μB": ["Mo 0.29", "Mo 0.28", "Mo 0.24", "Mo 0.23", "S -0.10"], "Bader_charges_e": ["Se +0.35"], "one_electron_levels_in_the_gap_eV": {"HSE06": ["0.12 (×2): up, filled, 44% on Mo, 40% on Se, 16% on S", "0.98: up, empty, 46% on Mo, 28% on S, 26% on Se", "1.74: up, empty, 72% on Mo, 16% on Se, 13% on S", "0.09: down, filled, 65% on Se, 19% on S, 16% on Mo", "0.92: down, empty, 70% on Mo, 15% on S, 15% on Se", "1.40: down, empty, 55% on Mo, 25% on Se, 20% on S", "2.01: down, empty, 71% on Mo, 16% on Se, 13% on S"], "r²SCAN+rVV10 with spin–orbit coupling": ["0.05 (×2): filled", "0.07: filled", "0.43: empty", "0.59: empty", "0.86: empty", "1.28: empty", "1.46: empty", "1.59 (×2): empty"]}, "charge_correction_eV": 0.73, "nearest_atoms": ["Se 0.00 0.00 0.30", "S 1.20 -1.43 1.76", "S -0.64 1.76 1.77", "S -2.33 -1.34 1.57", "Se 1.09 -1.37 -1.50", "Se -0.64 1.63 -1.50", "Se -2.35 -1.36 -1.61", "Mo 2.70 -0.35 0.17", "Mo 1.05 2.52 0.17", "Mo -3.90 -0.42 0.12", "Mo -2.31 -3.17 0.11", "Mo -2.23 2.57 0.17", "Mo 1.10 -3.22 0.16", "S 2.68 1.55 1.68", "Se 2.62 1.51 -1.53"], "next_states_found": [{"higher_by_eV": {"HSE06": 0.24}, "net_spin_μB": 3, "structure": "One Se lies 0.26 Å along the normal and 0.70 Å sideways from a site of Mo, with 2 S at 2.32 Å, 2 Se at 2.59 Å and 2 Mo at 2.71 Å. From it, that site's other neighbours are 1 S at 2.91 Å and 1 Se at 3.28 Å."}]}, {"charge": 0, "method": "HSE06", "net_spin_μB": 0, "structure": "One Se lies 0.12 Å along the normal and 0.70 Å sideways from a site of Mo, with 2 S at 2.37 Å, 2 Se at 2.52 Å and 2 Mo at 2.73 Å. From it, that site's other neighbours are 1 S at 3.00 Å and 1 Se at 3.24 Å.", "largest_moments_μB": ["Mo -0.41", "Mo 0.41", "Mo -0.20", "Mo 0.20"], "Bader_charges_e": ["Se +0.37"], "one_electron_levels_in_the_gap_eV": {"HSE06": ["0.23: up, filled, 63% on Se, 20% on S, 17% on Mo", "0.35: up, filled, 61% on Mo, 19% on S, 19% on Se", "1.39: up, empty, 57% on Mo, 23% on Se, 20% on S", "1.99: up, empty, 71% on Mo, 16% on Se, 13% on S", "0.23: down, filled, 63% on Se, 20% on S, 17% on Mo", "0.35: down, filled, 61% on Mo, 19% on S, 19% on Se", "1.39: down, empty, 57% on Mo, 23% on Se, 20% on S", "1.99: down, empty, 71% on Mo, 16% on Se, 13% on S"], "r²SCAN+rVV10 with spin–orbit coupling": ["0.18 (×2): filled", "0.31 (×2): filled", "0.87 (×2): empty", "1.47 (×2): empty"]}, "nearest_atoms": ["Se 0.00 0.00 0.25", "S -0.64 1.73 1.73", "S 1.18 -1.42 1.73", "S -2.33 -1.34 1.59", "Se -0.64 1.64 -1.55", "Se 1.10 -1.37 -1.55", "Se -2.32 -1.34 -1.58", "Mo 2.70 -0.37 0.14", "Mo 1.03 2.52 0.14", "Mo -3.89 -0.40 0.12", "Mo -2.29 -3.16 0.12", "Mo -2.25 2.55 0.14", "Mo 1.08 -3.22 0.14", "S 2.66 1.53 1.65", "Se 2.61 1.51 -1.55"], "next_states_found": [{"higher_by_eV": {"HSE06": 0.11}, "net_spin_μB": 2, "structure": "One Se lies 0.17 Å along the normal and 0.66 Å sideways from a site of Mo, with 2 S at 2.35 Å, 2 Se at 2.55 Å and 2 Mo at 2.75 Å. From it, that site's other neighbours are 1 S at 3.01 Å and 1 Se at 3.26 Å."}]}, {"charge": -1, "method": "HSE06", "net_spin_μB": 1, "structure": "One Se lies 0.13 Å along the normal and 0.68 Å sideways from a site of Mo, with 2 S at 2.35 Å, 2 Se at 2.54 Å and 2 Mo at 2.73 Å. From it, that site's other neighbours are 1 S at 2.99 Å and 1 Se at 3.21 Å.", "largest_moments_μB": ["Mo 0.50", "Mo 0.50", "Mo -0.19", "Mo -0.19", "S 0.13", "Se 0.08", "Mo 0.05"], "Bader_charges_e": ["Se +0.40"], "one_electron_levels_in_the_gap_eV": {"HSE06": ["0.03: up, filled, 54% on Mo, 23% on S, 23% on Se", "0.29: up, filled, 65% on Se, 18% on S, 17% on Mo", "0.38: up, filled, 68% on Mo, 17% on Se, 14% on S", "0.74: up, filled, 48% on Mo, 28% on Se, 24% on S", "0.10: down, filled, 47% on Mo, 27% on S, 26% on Se", "0.48: down, filled, 61% on Se, 26% on S, 13% on Mo", "0.66: down, filled, 70% on Mo, 15% on S, 15% on Se", "1.72: down, empty, 53% on Mo, 24% on Se, 23% on S"], "r²SCAN+rVV10 with spin–orbit coupling": ["0.03: filled", "0.29: filled", "0.37: filled", "0.41: filled", "0.58: filled", "0.76: filled", "1.26: empty", "1.57: empty"]}, "charge_correction_eV": 0.74, "nearest_atoms": ["Se 0.00 0.00 0.25", "S 1.18 -1.40 1.73", "S -0.62 1.72 1.73", "S -2.31 -1.33 1.60", "Se 1.11 -1.35 -1.58", "Se -0.62 1.64 -1.58", "Se -2.28 -1.32 -1.58", "Mo 2.70 -0.37 0.13", "Mo 1.03 2.53 0.13", "Mo -3.87 -0.39 0.12", "Mo -2.27 -3.16 0.12", "Mo 1.09 -3.21 0.14", "Mo -2.23 2.55 0.14", "S 2.66 1.53 1.64", "Se 2.62 1.51 -1.55"]}, {"charge": -2, "method": "HSE06", "net_spin_μB": 0, "structure": "One Se lies 0.22 Å along the normal and 0.60 Å sideways from a site of Mo, with 2 S at 2.31 Å, 2 Se at 2.60 Å and 2 Mo at 2.78 Å. From it, that site's other neighbours are 1 S at 2.85 Å and 1 Se at 3.20 Å.", "Bader_charges_e": ["Se +0.46"], "one_electron_levels_in_the_gap_eV": {"HSE06": ["0.01: filled, 57% on Mo, 29% on S, 14% on Se", "0.18: filled, 43% on Mo, 31% on S, 27% on Se", "0.63: filled, 65% on Se, 19% on S, 16% on Mo", "0.70: filled, 68% on Mo, 18% on Se, 14% on S", "1.19: filled, 51% on Mo, 28% on Se, 21% on S"], "r²SCAN+rVV10 with spin–orbit coupling": ["0.01 (×2): filled", "0.12 (×2): filled", "0.56 (×2): filled", "0.66 (×2): filled", "1.12 (×2): filled"]}, "charge_correction_eV": 2.99, "nearest_atoms": ["Se 0.00 0.00 0.33", "S -0.57 1.75 1.73", "S 1.23 -1.36 1.73", "S -2.21 -1.28 1.61", "Se -2.19 -1.27 -1.62", "Se 1.16 -1.30 -1.60", "Se -0.54 1.66 -1.60", "Mo 2.76 -0.34 0.13", "Mo 1.09 2.55 0.13", "Mo -3.78 -0.32 0.10", "Mo -2.17 -3.12 0.10", "Mo -2.17 2.58 0.13", "Mo 1.15 -3.18 0.13", "S 2.71 1.56 1.63", "Se 2.67 1.54 -1.55"], "next_states_found": [{"higher_by_eV": {"HSE06": 0.19}, "net_spin_μB": 0, "structure": "One Se lies 0.28 Å along the normal and 0.67 Å sideways from a site of Mo, with 2 S at 2.20 and 2.70 Å, 1 Se at 2.67 Å and 2 Mo at 2.70 Å. From it, that site's other neighbours are 1 S at 2.70 Å and 2 Se at 3.00 Å."}, {"higher_by_eV": {"HSE06": 0.34}, "net_spin_μB": 2, "structure": "One Se lies 0.12 Å along the normal and 0.70 Å sideways from a site of Mo, with 2 S at 2.35 Å, 2 Se at 2.53 and 2.55 Å and 2 Mo at 2.64 and 2.95 Å. From it, that site's other neighbours are 1 S at 3.01 Å and 1 Se at 3.20 Å."}]}], "lowest_neutral_shapes_of_the_search": [{"method": "r²SCAN+rVV10, roughly, in the small cell", "above_the_lowest_eV": 0.0, "net_spin_μB": 0, "structure": "One Se lies 0.08 Å along the normal and 0.70 Å sideways from a site of Mo, with 2 S at 2.39 Å, 2 Se at 2.52 Å and 2 Mo at 2.74 Å. From it, that site's other neighbours are 1 S at 3.03 Å and 1 Se at 3.19 Å."}, {"method": "r²SCAN+rVV10, roughly, in the small cell", "above_the_lowest_eV": 0.66, "net_spin_μB": 0, "structure": "One Se lies 0.80 Å along the normal from a site of Mo, with 3 S at 2.21 and 2.30 (×2) Å. From it, that site's other neighbours are 3 Se at 3.03, 3.13 and 3.18 Å."}], "run_times": ["r²SCAN+rVV10 single point in our DFT code (48 atoms): 18 s on 4 vCPUs (AMD EPYC).", "r²SCAN+rVV10 rough relaxations of the search, up to eight in turn, in our DFT code, 18 runs (48 atoms): 49 to 1,244 s each on 4 vCPUs (AMD EPYC, Intel Xeon).", "relaxations with a learned potential, and not DFT (48 atoms): 11 s on one shared H100.", "relaxations with the learned potential PET-MAD, and not DFT (48 atoms): 110 s on 16 vCPUs (AMD EPYC).", "r²SCAN+rVV10 single point in our DFT code, 7 runs (108 atoms): 26 to 200 s each on 16 vCPUs (AMD EPYC, Intel Xeon).", "r²SCAN+rVV10 relaxation in our DFT code, 11 runs (108 atoms): 85 to 249 s each on 16 vCPUs (AMD EPYC, Intel Xeon).", "HSE06 single point in our DFT code (108 atoms): 18 s on one H200.", "HSE06 relaxation in our DFT code, 11 runs (108 atoms): 12 to 30 s each on one H200.", "HSE06 search for a lower electronic state in our DFT code, 5 runs (108 atoms): 33 to 76 s each on one H200.", "r²SCAN+rVV10 search for a lower electronic state in our DFT code, 5 runs (108 atoms): 292 to 698 s each on 16 vCPUs (AMD EPYC, Intel Xeon).", "screened hybrid single point in our DFT code (108 atoms): 24 s on one H200.", "screened hybrid single point with a search for a lower electronic state in our DFT code, 5 runs (108 atoms): 37 to 106 s each on one H200.", "rev-vdW-DF2 single point in our DFT code (108 atoms): 30 s on 16 vCPUs (AMD EPYC).", "rev-vdW-DF2 relaxation with a search for a lower electronic state in our DFT code, 5 runs (108 atoms): 44 to 184 s each on 16 vCPUs (AMD EPYC, Intel Xeon).", "r²SCAN+rVV10 spin–orbit single point in our DFT code (108 atoms): 14 s on one H200.", "r²SCAN+rVV10 spin–orbit single point with a search for a lower electronic state in our DFT code, 5 runs (108 atoms): 16 to 38 s each on one H200."]}